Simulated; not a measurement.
{"formula": "Tl4PuCl7", "space_group": "C2/m", "property": "relaxed structure and formation energy", "method": {"name": "r²SCAN+rVV10", "program": "dft", "known_error": "On compounds of Pa to Cm in our tests, with or without rVV10, it missed over 50 measured formation enthalpies by 0.07 to 0.08 eV per atom and 147 volumes by 2.2% on average."}, "notes": ["A learned potential took the relaxation's first steps, and DFT finished it. No distortion of lower symmetry was looked for, except any that an order of spins or orbitals brings, so the crystal may be unstable against one.", "The values with spin–orbit coupling rest on a further run, with no atom moved and the spins started along c. All the others leave it out. With Pa to Cm we haven't tested the coupling's effect on the formation energy against measurement, and it can differ much between functionals and between programs.", "The hull is built from a list of measured and predicted phases of these elements, in the same method. Most of those were relaxed by a learned potential and then loosely by DFT, which in a few left the potential's cell as it was.", "In our tests the cohesive energies of Th to Cm missed by up to 1 eV per atom.", "Without spin–orbit coupling, which lowers free atoms of Tl, Pb, Bi and Po, the cohesive energy is too high.", "The density takes Pu's mass number as 244.", "A label such as Tl1 counts that element's sites, in the structure's order.", "Our list of phases has no other structure of this formula, so none was compared.", "A partly filled 5f shell has several states in r²SCAN, and a calculation can end in one that is up to 0.1 eV per atom above the lowest, with another gap and another ranking of the magnetic orders.", "The moments on plutonium are the spins alone, without the orbital moment, which opposes the spin and is usually as large or larger. The real moments on plutonium, and their order, may be quite different, or they may vanish. With five 5f electrons plutonium's real moment is about 1 μB at most, and with six it is zero, so a larger spin here doesn't mean a larger real moment.", "Plutonium has no stable isotope, so this crystal is radioactive.", "Its gap is called direct or indirect in the zone of the magnetic cell, which is twice as large as the crystal's primitive cell and folds its bands. r²SCAN puts the filled 5f levels of plutonium too high and the empty ones too low, so the real gap may be much wider than r²SCAN's, as it was by 1.5 to 2 eV in our tests of three dioxides.", "With spin–orbit coupling a gap in r²SCAN+rVV10 is usually too narrow, so it needn't be nearer the real one than the gap without.", "r²SCAN+rVV10 can choose the wrong magnetic order, or give one to a crystal that really has none."], "structure": {"cell": {"a": 19.511, "b": 5.42, "c": 7.121, "beta": 103.71}, "sites": [["Tl", "4i", 0.2941, 0, 0.7877], ["Tl", "4i", 0.4156, 0, 0.3708], ["Pu", "2a", 0, 0, 0], ["Cl", "2b", 0, 0.5, 0], ["Cl", "4i", 0.0775, 0, 0.3638], ["Cl", "4i", 0.1243, 0, 0.891], ["Cl", "4i", 0.271, 0, 0.3462]], "relaxed_in": "r²SCAN+rVV10", "before_relaxation": {"source": "a calculated one from the Alexandria database", "space_group": "C2/m", "cell": {"a": 21.709, "b": 5.343, "c": 7.609, "beta": 107.69}, "sites": [["Tl", "4i", 0.3015, 0, 0.7545], ["Tl", "4i", 0.4134, 0, 0.3646], ["Pu", "2a", 0, 0, 0], ["Cl", "2b", 0, 0.5, 0], ["Cl", "4i", 0.075, 0, 0.3554], ["Cl", "4i", 0.1106, 0, 0.9028], ["Cl", "4i", 0.2777, 0, 0.3388]]}}, "values": {"formation_energy_eV_per_atom": -1.592, "energy_above_hull_meV_per_atom": 82, "cohesive_energy_eV_per_atom": 3.45, "band_gap_eV": 1.05, "gap_is_direct": true, "least_direct_gap_eV": 1.05, "density_g_per_cm3": 5.95, "volume_Å3_per_atom": 30.49, "magnetic_order": "antiferromagnetic", "kind_of_order_is_decided_in_this_method": true, "net_moment_μB_per_formula_unit": 0.0, "formation_energy_with_spin_orbit_eV_per_atom": -1.527, "band_gap_with_spin_orbit_eV": 0.92, "dimensions_of_bonding": 2, "is_polar": false, "nearest_neighbours_Å": {"Pu–Cl": 2.67, "Tl–Cl": 2.79}, "neighbours": {"Tl1": "6 Cl (3 at 3.05 to 3.07 and 3 at 3.56 to 3.66 Å) [3 more Cl at 3.94 to 4.01 Å]", "Tl2": "5 Cl (1 at 2.79, 2 at 3.28 and 2 at 3.29 Å) and 1 Tl at 3.37 Å [1 more Cl at 3.43 Å]", "Pu": "6 Cl (2 at 2.67, 2 at 2.71 and 2 at 2.72 Å) [PuCl₆ octahedron, angles 86 to 94°]", "Cl1": "2 Pu at 2.71 Å (180° apart)", "Cl2": "1 Pu at 2.67 Å and 2 Tl at 3.29 Å", "Cl3": "1 Pu at 2.72 Å and 5 Tl (2 at 3.28, 1 at 3.56 and 2 at 3.66 Å)", "Cl4": "4 Tl (1 at 2.79, 2 at 3.05 and 1 at 3.07 Å)"}, "lowest_mixture_of_other_formulas": [{"formula": "Tl2PuCl5", "space_group": "Pnma", "share_of_atoms": 0.667, "formation_energy_eV_per_atom": -1.904, "structure_is_from": "Alexandria"}, {"formula": "TlCl", "space_group": "Pm-3m", "share_of_atoms": 0.333, "formation_energy_eV_per_atom": -1.214, "structure_is_from": "the Materials Project"}], "energy_above_that_mixture_meV_per_atom": 82}, "notes_on_the_results": {"notes": ["Through its 6 Cl, Tl1 shares edges with 9 Tl, and corners with 3 Tl (Tl–Cl–Tl 92 to 168°) and 3 Pu. Through its 5 Cl, Tl2 shares edges with 5 Tl, and corners with 3 Tl (Tl–Cl–Tl 92 to 168°) and 4 Pu. Through its 6 Cl, Pu shares corners with 14 Tl and 2 Pu (Pu–Cl–Pu 180°).", "The strongest bonds, judged by their lengths, form layers and chains, and the shortest contact between those is Tl–Cl at 3.28 Å.", "The formation energy is relative to hcp Tl, distorted δ-Pu (not its usual form, antiferromagnetic in r²SCAN+rVV10, unlike the real metal) and Cl₂ molecules.", "Spin–orbit coupling changes the gap by at most a third, and on average narrows the direct gaps by under a third of the least one, so the bands are taken not to be inverted by it."]}, "run_times": {"relaxation_and_ground_state": ["The learned potential PET-OMat, first guess at the structure, which DFT may not use (12 atoms): 11 s on 4 vCPUs (Intel Xeon).", "r²SCAN+rVV10 single point, 2 runs (12 atoms, spin-polarised): 2.4 min (36 k-points, light settings) and 8.9 min (30 k-points) on 4 vCPUs (Intel Xeon).", "r²SCAN+rVV10 single point, 15 runs (spin-polarised): from 16 s (24 atoms, 25 k-points, light settings) to 3.0 min (24 atoms, 18 k-points, light settings) on 16 vCPUs, summing to 14 min.", "r²SCAN+rVV10 relaxation, 5 runs (spin-polarised): from 2.9 min (12 atoms, 120 k-points, 2 steps) to 14 min (12 atoms, 48 k-points, 15 steps) on 16 vCPUs (Intel Xeon), summing to 35 min.", "r²SCAN+rVV10 relaxation, 2 runs (24 atoms, spin-polarised): 5.0 min (18 k-points, 3 steps) and 7.3 min (60 k-points, 4 steps) on 32 vCPUs (Intel Xeon).", "r²SCAN+rVV10 single point with band energies, 3 runs (24 atoms, spin-polarised): from 93 s (12 k-points, bands at 12 k-points) to 9.3 min (60 k-points, bands at 69 k-points) on 16 vCPUs, summing to 17 min.", "r²SCAN+rVV10+SOC single point with band energies, 2 runs (24 atoms, 12 k-points): 30 min (bands at 12 k-points) and 2.3 h (with a search for the band edges over many further k-points) on 16 vCPUs (Intel Xeon).", "Together these used 70 vCPU-hours."]}}